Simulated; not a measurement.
{"formula": "ScAl2", "space_group": "Fd-3m", "property": "an error bar on a formation energy", "method": {"name": "BEEF-vdW's ensemble, starting from the crystal as relaxed in r²SCAN", "program": "VASP 6.6.1", "settings": {"compare": "elements"}, "run_in": "BEEF-vdW", "as_run": ["Energies in BEEF-vdW, by VASP. Each spread is one standard deviation over its ensemble of functionals, with the structures and densities held.", "The crystal was relaxed again in BEEF-vdW, without spin, as its ground state had no moments, and its volume grew by 0.5%."], "by_quantity": ["formation energy: BEEF-vdW, with its ensemble's spread"], "in_general": "The crystal, its elements and competing phases are relaxed in BEEF-vdW, which has an ensemble of variants (Wellendorff et al., 2012). All variants are GGAs with the same dispersion, so their spread misses shared errors. Of our 124 nonmagnetic compounds, 65% had a measured enthalpy within one spread. BEEF-vdW's formation enthalpies averaged 0.18 eV per atom too shallow for insulators, 0.12 for carbides, nitrides and borides, and about right for intermetallics. VASP gives the energies, their parts, forces and stresses, and ASE makes the ensemble's members from the parts. Our own scripts step the structures to their minima, take differences between phases, and work out the members' spread and shares."}, "notes": ["Energies in BEEF-vdW, by VASP. Each spread is one standard deviation over its ensemble of functionals, with the structures and densities held.", "It wasn't set against any competing phase."], "structure": {"origin_choice": 2, "cell": {"a": 7.556}, "sites": [["Sc", "8a", 0.125, 0.125, 0.125], ["Al", "16d", 0.5, 0.5, 0.5]], "relaxed_in": "r²SCAN", "starting_structure": "a calculated one from the Materials Project"}, "values": {"formation_energy_in_BEEF-vdW_in_eV_per_atom": -0.488, "spread_of_the_formation_energy_over_BEEF-vdW's_ensemble_in_eV_per_atom": 0.026}, "notes_on_the_results": {"notes": ["The crystal was relaxed again in BEEF-vdW, without spin, as its ground state had no moments, and its volume grew by 0.5%.", "Formation energy: −0.488 eV per atom, with a spread of 0.026, from hcp Sc (space group P6_3/mmc, ferromagnetic in BEEF-vdW, unlike the real metal) and fcc Al (space group Fm-3m)."], "on_the_method": {"uncertainty_of_the_calculation": {"formation energy": "0.03 eV per atom"}}}, "run_times": {"this_calculation": ["VASP, BEEF-vdW single point, 2 runs (6 atoms): 19 s (4×4×4 k-mesh, light settings) and 24 s (432 k-points) on 16 vCPUs (AMD EPYC).", "The learned potential PET-OMat, finite-difference Hessian to precondition DFT's relaxation (6 atoms): 10 s on 4 vCPUs (AMD EPYC).", "VASP, BEEF-vdW relaxation (6 atoms, 6×6×6 k-mesh, 3 steps): 57 s on 16 vCPUs (AMD EPYC).", "VASP, BEEF-vdW single point with its error ensemble, 3 runs: from 16 s (1 atom, 19×19×19 k-mesh) to 95 s (2 atoms, 2,560 k-points, spin-polarised) on 16 vCPUs (AMD EPYC), summing to 2.3 min.", "Together these used 64 vCPU-minutes."]}}